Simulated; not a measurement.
{"formula": "Ba5P4", "space_group": "Cmce", "property": "electronic permittivity and Born charges", "method": {"name": "HSE06 perturbation theory, with the ions held, on the structure from r²SCAN+rVV10", "program": "dft", "known_error": "In our tests of HSE06 on 19 crystals without moments, the electronic permittivity was typically 2% from the measured one, and at worst 35% too low."}, "notes": ["Those differ slightly, which adds to the error of any difference between the runs, and can by itself fail a check.", "The indices and the reflectance, at normal incidence, hold well below the gap and above the vibrations, and the polarisability is by Clausius and Mossotti's relation. A single permittivity is a mean over directions, and the single index and the reflectance follow from the mean electronic permittivity. The principal indices are listed lowest first, and the birefringence is their spread.", "Tensors have x along a and y in the plane of a and b, and a Born tensor is that of the atom at its site's listed position, with a row for each direction of the field. An element's sites are numbered in the structure's order.", "The structure's stability wasn't tested in HSE06.", "The remaining notes are on the crystal's structure and ground state.", "The gap in r²SCAN+rVV10 is typically 20 to 30% too narrow, by our tests."], "caution": "Some of these results are doubtful; see the notes after them.", "structure": {"cell": {"a": 16.526, "b": 8.346, "c": 8.429}, "sites": [["Ba", "4a", 0, 0, 0], ["Ba", "16g", 0.1471, 0.1686, 0.3359], ["P", "8d", 0.1975, 0, 0], ["P", "8f", 0, 0.0977, 0.5961]], "relaxed_in": "r²SCAN+rVV10", "starting_structure": "a calculated one from the Materials Project"}, "values": {"electronic_permittivity": 7.74, "refractive_index": 2.78, "principal_refractive_indices": [2.759, 2.782, 2.806], "birefringence": 0.046, "reflectance_below_the_gap": 0.222, "electronic_polarisability_Å3_per_formula_unit": 48.0, "electronic_permittivity_tensor": [[7.87, 0, 0], [0, 7.61, 0], [0, 0, 7.74]], "born_charges_e": [{"site": "Ba1", "mean": 2.86, "tensor": [[3.3, 0, 0], [0, 2.7, 0.37], [0, -0.35, 2.58]]}, {"site": "Ba2", "mean": 2.35, "tensor": [[2.37, -0.06, 0.04], [-0.19, 2.3, -0.04], [0.16, -0.06, 2.37]]}, {"site": "P1", "mean": -3.59, "tensor": [[-3.82, 0, 0], [0, -3.46, -0.39], [0, 0.04, -3.5]]}, {"site": "P2", "mean": -2.53, "tensor": [[-2.57, 0, 0], [0, -2.5, 0.09], [0, 0.06, -2.53]]}]}, "ground_state": {"method": "r²SCAN+rVV10", "program": "dft", "energy_above_hull_meV_per_atom": 0, "magnetic_order": "none"}, "notes_on_the_results": {"notes": ["The field's k-mesh was a little too coarse. So HSE06's response is corrected by two thirds of the change that r²SCAN shows from that mesh to a converged one, since HSE06's electronic permittivity changed by about that share in our tests. Uncorrected, the mean electronic permittivity is 7.64.", "Where the gap without exact exchange is narrow or closed, as it is here, HSE06's electronic permittivity can be far off."]}, "run_times": {"this_property": ["HSE06 single point (18 atoms, 3×3×3 k-mesh): 33 s on 16 vCPUs (AMD EPYC).", "HSE06 DFPT permittivity and Born charges with their ground state (18 atoms, 3×3×3 k-mesh): 28 min on 32 vCPUs (AMD EPYC).", "r²SCAN DFPT permittivity and Born charges with their ground state (18 atoms, 3×3×3 k-mesh): 1.7 min on 16 vCPUs (AMD EPYC).", "r²SCAN DFPT permittivity and Born charges with their ground state (18 atoms, 48 k-points, 48-point k-mesh for the density and further k-points of its own for the field's response): 50 s on 16 vCPUs (AMD EPYC).", "Together these used 16 vCPU-hours."]}}